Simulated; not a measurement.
{"molecule": "TiF4(NH3)", "what": "The cross section and rate for the ionisation of amminetetrafluorotitanium by electrons, with its polarisability, in the gas", "formula": "H3F4NTi", "ligands": {"NH3": "ammine"}, "about": "Each species is calculated as one molecule in vacuum, in its lowest form found. Molecules are chosen to fill series, and some have never been made.", "series": ["The ions of MF4(NH3), in the gas", "The ions of TiF4L (L neutral), in the gas", "The ions of TiFₙ(NH3), in the gas"], "method": {"structure": "The lowest form found of the neutral, a singlet, from starts that the learned potential OrbMol-v2 proposed. It was relaxed in ωB97X-D3(BJ), in PySCF.", "cross_section": "The binary-encounter-Bethe (BEB) model of Kim and Rudd (Phys. Rev. A 50, 3954), a formula with no fitted constant, on the binding and kinetic energies of Hartree–Fock orbitals from PySCF 2.15.1. Those are in def2-TZVP. The level with the largest share (96%) of the orbital that ωB97X-D3(BJ)'s ion lacks is moved to ωB97M-V's vertical ionisation energy, as is any that lies above that, and the others keep Hartree–Fock's energies, which are often too deep. The rates depend strongly on those levels, so they're rougher than the peak. It's the total over all the ions that a collision gives, but leaves out excitation followed by autoionisation. Orbitals of like energies are listed together. Atoms beyond Ne have that basis uncontracted, and SBKJC core potentials, after Huo and Kim (Chem. Phys. Lett. 319, 576). Ionisation from those cores is left out.", "on_G₀W₀'s_levels": "The same sum, on ωB97X-D3(BJ)'s orbitals in that basis, with their binding energies from PySCF's G₀W₀ (density-fitted, by analytic continuation), and with no level moved. Each estimates a band of the photoelectron spectrum, without spin–orbit coupling, though beyond about 20 eV a real band often breaks up into satellites. Levels that DFT puts deeper than 40 eV only keep DFT's energies, and are marked so. A level's make-up is Löwdin's, in the free atoms' orbitals.", "dipole_and_polarisability": "ωB97M-V without its VV10 term, in PySCF, with all electrons in x2c-TZVPPall and diffuse functions. The polarisability is the electronic part alone, from the dipole in small static fields."}, "checks_against_measurements": ["On 1 measured peak cross section of a transition metal's compound, BEB on Hartree–Fock's levels is off by 0.30 Å² (2.0%), but that is too few to judge. BEB on G₀W₀'s levels is off by 9.7%.", "The rates, and the cross sections away from the peak, aren't checked.", "On 23 measured first photoelectron bands of transition metals' compounds (mostly closed shells), G₀W₀ is off by a mean of 0.25 eV (2.6%) and at most 0.7 eV, which passes the limit of 5% that was set beforehand. Their deeper levels aren't checked.", "On 16 measured polarisabilities (of hydrides, halides, three metallocenes and OsO4), ωB97M-V is off by a mean of 0.31 Å³ (3.6%), which passes the limit of 6% that was set beforehand, as do its trends. It had no case like this one, so this counts as unchecked."], "vertical_ionisation_energy_eV": {"ωB97M-V": 12.74, "PBE0-D3(BJ)": 12.42, "r²SCAN-D4": 11.99, "B2GP-PLYP-D3(BJ)": 12.79, "CCSD(T)": 12.91}, "Hartree–Fock_orbitals_[binding_eV,kinetic_eV,electrons]": [[14.7, 55.5, 2, "moved to the ionisation energy"], [16.6, 85.9, 4], [17.1, 84.1, 2], [17.6, 81.9, 6], [18.1, 75.3, 6], [18.6, 83.5, 6], [19.7, 39.4, 4], [33.6, 49.6, 2], [41.7, 108.2, 6], [42.4, 105.5, 2], [55.2, 66.5, 6], [85.4, 37.8, 2], [425.3, 601.8, 2], [715.0, 1013.4, 8]], "BEB_cross_section_Å²": {"15 eV": 0.121, "20 eV": 0.904, "30 eV": 3.76, "50 eV": 6.88, "70 eV": 8.27, "100 eV": 8.96, "200 eV": 8.31, "500 eV": 5.52, "1000 eV": 3.52}, "its_peak": {"eV": 116, "Å²": 9.02}, "BEB_rate_coefficient_for_Maxwellian_electrons_m³_per_s": {"kT = 2 eV": {"value": 2.2e-17, "with_the_methods'_highest_and_lowest_ionisation_energies": [2e-17, 3e-17]}, "kT = 3 eV": {"value": 3.5e-16, "with_the_methods'_highest_and_lowest_ionisation_energies": [3.3e-16, 4.1e-16]}, "kT = 5 eV": {"value": 4.1e-15, "with_the_methods'_highest_and_lowest_ionisation_energies": [4.1e-15, 4.5e-15]}, "kT = 10 eV": {"value": 3.5e-14, "with_the_methods'_highest_and_lowest_ionisation_energies": [3.5e-14, 3.6e-14]}}, "on_G₀W₀'s_levels": {"G₀W₀_levels_[binding_eV,kinetic_eV,electrons,make-up]": [[13.0, 63.6, 2, "58% N 2p, 33% F 2p"], [14.2, 88.4, 4, "99% F 2p"], [14.6, 86.4, 2, "100% F 2p"], [15.1, 83.8, 6, "95% F 2p"], [15.7, 76.4, 6, "79% F 2p"], [16.0, 84.9, 6, "79% F 2p"], [18.6, 37.8, 4, "64% N 2p, 29% H 1s"], [29.7, 50.4, 2, "60% N 2s, 35% H 1s"], [35.5, 110.0, 6, "91% F 2s"], [36.1, 106.9, 2, "88% F 2s"], [47.1, 65.2, 6, "95% Ti 3p", "DFT's"], [72.2, 37.1, 2, "98% Ti 3s", "DFT's"], [393.8, 601.4, 2, "100% N 1s", "DFT's"], [673.4, 1012.9, 8, "100% F 1s", "DFT's"]], "BEB_cross_section_Å²": {"15 eV": 0.147, "20 eV": 1.92, "30 eV": 5.28, "50 eV": 8.81, "70 eV": 10.3, "100 eV": 11.0, "200 eV": 9.93, "500 eV": 6.5, "1000 eV": 4.12}, "its_peak": {"eV": 108, "Å²": 11.0}, "BEB_rate_coefficient_for_Maxwellian_electrons_m³_per_s": {"kT = 2 eV": 4.1e-17, "kT = 3 eV": 6.4e-16, "kT = 5 eV": 6.8e-15, "kT = 10 eV": 5e-14}, "agreement": "Its first level, at 13.04 eV, is 2% above ωB97M-V's vertical ionisation energy. Its peak is 22% above that on Hartree–Fock's levels, and its rate at kT = 3 eV is 85% above theirs."}, "in_ωB97M-V": {"dipole_moment_D": 5.25, "mean_polarisability_Å³": 6.89}, "atoms_in_ωB97X-D3(BJ)_Å": "Ti 0.000 0.000 0.000; F 0.477 -1.666 0.318; F -1.686 -0.282 -0.461; F 1.156 0.375 -1.286; F 0.310 0.690 1.600; N -0.627 2.178 -0.418; H 0.153 2.812 -0.280; H -1.377 2.464 0.202; H -0.952 2.284 -1.374", "run_times": ["ωB97X-D3(BJ) relaxations of a neutral species, with its vibrations, and its single points in four functionals and with spin–orbit coupling, and its ions at that structure, its Hartree–Fock orbitals and its dipole in small fields, in PySCF (9 atoms): 1,017 s on 4 vCPUs (AMD EPYC).", "ωB97X-D3(BJ) single points of a neutral and its cation, with the neutral's Hartree–Fock orbitals and G0W0 levels, in PySCF (9 atoms): 107 s on 4 vCPUs (Intel Xeon)."]}